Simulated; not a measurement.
{"formula": "AgScS2", "space_group": "R-3m", "property": "refractive index and optical absorption", "method": {"name": "r²SCAN by independent particles, moved to HSE06's gap, without excitons, local fields, phonons or spin–orbit coupling", "program": "dft", "known_error": "In our tests on 54 crystals with direct gaps over 1.2 eV, it missed the refractive index measured below the gap by 3% on average, while Abbe numbers were about a quarter too high, and absorption near the edge was often only half the measured."}, "notes": ["The onsets share the error of HSE06's gap. In our tests on 80 compounds of Cu or Ag, HSE06 missed the measured gap by 0.35 eV on average, and was usually too narrow.", "The remaining notes are on the crystal's structure and ground state.", "r²SCAN puts Cu's and Ag's filled d levels too high, so such a compound's gap is typically 0.6 to 1.1 eV too narrow, and can close."], "caution": "Some of these results are doubtful; see the notes after them.", "structure": {"cell": {"a": 3.775, "c": 22.363}, "sites": [["Ag", "3a", 0, 0, 0], ["Sc", "3b", 0, 0, 0.5], ["S", "6c", 0, 0, 0.105]], "relaxed_in": "r²SCAN", "starting_structure": "a calculated one from the Alexandria database"}, "values": {"refractive_index_at_long_wavelengths": 2.46, "electronic_permittivity": 6.07, "refractive_index_at_589_nm": 2.65, "refractive_index_at_589_nm_by_polarisation": {"across c": 2.6, "along c": 2.74}, "birefringence_at_long_wavelengths": 0.146, "birefringence_at_589_nm": 0.143, "abbe_number": null, "onset_of_direct_absorption_at_1_per_μm_eV": 3.28, "onset_above_band_gap_eV": 0.83, "onset_of_direct_absorption_at_10_per_μm_eV": 3.44, "direct_absorption_at_589_nm_per_μm": 0, "efficiency_of_an_ideal_solar_cell_0.5_μm_thick_by_direct_absorption_percent": 1.8}, "ground_state": {"method": "r²SCAN", "program": "dft", "energy_above_hull_meV_per_atom": 21, "magnetic_order": "none"}, "notes_on_the_results": {"notes": ["Every transition is moved up by 0.73 eV, which makes the least direct gap 2.88 eV, as in HSE06. The band gap in HSE06 is 2.45 eV, and without phonons nothing is absorbed between the two.", "The transition across r²SCAN's least direct gap, at Γ, is weak: its Kane energy 2|p|²/m is 0.02 eV, as a mean over polarisations (0.03 across c and 0.00 along c). That is summed over the 2 transitions within about 0.03 eV of the lowest. The first transition at that point whose mean Kane energy is 1 eV or more lies 0.86 eV higher.", "Direct absorption that is under 1 per μm, but can still matter in a thick piece, begins at the least direct gap of 2.88 eV.", "Some polarisation reaches 1 per μm at 3.27 eV, and at 3.46 eV all of them do, a spread of 0.20 eV. By axis, it is first reached at 3.27 eV across c and 3.46 eV along c.", "Up to 10 eV, the mean ε₂, smoothed by 0.1 eV, has peaks of 10 at 3.9 eV and 9.5 at 5.7 eV.", "The mean index rises by 0.1721 from 656 to 486 nm, for an Abbe number of 9.6, which doesn't count, since with phonons the crystal would absorb some of that light across its indirect gap.", "Sunlight (AM1.5G) offers 6.8 mA/cm² above the band gap of 2.45 eV, of which a film 500 nm thick on a mirror, with no reflection at its front, absorbs 0.9 by direct transitions. With only the radiative loss of a perfect absorber with that gap, a film's efficiency would be 1.8%. With so indirect a gap a real film also absorbs with a phonon's help, as silicon does, and could be far more efficient.", "The remaining notes are on the crystal's structure and ground state.", "The crystal lies 21 meV per atom above another structure of this formula, one from Alexandria in space group C2."]}, "run_times": {"this_property": ["HSE06 single point with band energies (4 atoms, 100 k-points, bands at 3 k-points): 10 s on 16 vCPUs (AMD EPYC).", "r²SCAN single point with independent-particle optics (4 atoms, 242 k-points, 121-point k-mesh for the optics, 44 bands, k·p interpolation between the k-points): 23 s on 4 vCPUs (AMD EPYC).", "r²SCAN single point with independent-particle optics (4 atoms, 242 k-points, 1 k-point for the optics, 13 empty bands): 6 s on 4 vCPUs (AMD EPYC).", "Together these used 4.6 vCPU-minutes."]}}